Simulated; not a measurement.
{"formula": "Ca3USc2P6", "space_group": "C2/m", "property": "spin–orbit splittings at the band edges", "method": {"name": "r²SCAN with spin–orbit coupling", "program": "dft", "known_error": "In our tests on 11 semiconductors with no atom heavier than tellurium, r²SCAN's split-off energies were typically 5% under the measured ones (in Carrier and Wei, arXiv:cond-mat/0403409), while its gaps are usually too narrow, and its spin splittings have had only one test against measurement (Sakano et al., arXiv:1205.3005)."}, "notes": ["The bands, and so the gap, were made self-consistent with spin–orbit coupling, with no atom moved.", "The crystal has an inversion, which with time reversal keeps every level twofold, so no band's spins are split.", "Coordinates of k are in the reciprocal axes of the conventional cell.", "The remaining notes are on the crystal's structure and ground state.", "With spin–orbit coupling a gap in r²SCAN is usually too narrow, so it needn't be nearer the real one than the gap without."], "structure": {"cell": {"a": 6.801, "b": 11.773, "c": 6.976, "beta": 108.91}, "sites": [["Ca", "2a", 0, 0, 0], ["Ca", "4g", 0, 0.3317, 0], ["U", "2d", 0, 0.5, 0.5], ["Sc", "4h", 0, 0.1664, 0.5], ["P", "4i", 0.246, 0, 0.7204], ["P", "8j", 0.2378, 0.336, 0.7218]], "relaxed_in": "r²SCAN", "starting_structure": "a calculated one from the Alexandria database"}, "values": {"r²SCAN_gap_without_the_coupling_eV": 0.86, "r²SCAN_gap_with_the_coupling_eV": 0.68, "valence_top_at": "Γ", "conduction_bottom_at": "zone-boundary point k = (0, 1, 0.5)", "valence_spin_splitting_meV": 0, "valence_spin_splitting_coefficient_α_eV_Å": 0, "conduction_spin_splitting_meV": 0, "conduction_spin_splitting_coefficient_α_eV_Å": 0}, "ground_state": {"method": "r²SCAN", "program": "dft", "energy_above_hull_meV_per_atom": 32, "magnetic_order": "none"}, "notes_on_the_results": {"notes": ["Without the coupling, the valence edge at Γ has three levels within 150 meV. With it, the second pair of levels there lies 188 meV lower than the first, and the third 309 meV lower. The closest fit to one threefold level has a split-off energy of 190 meV. That doesn't count as a value, since the fit misses one of the levels by 64 meV.", "Without the coupling, the conduction edge isn't a threefold level that lies clear of the other bands, so it gets no split-off energy.", "The remaining notes are on the crystal's structure and ground state.", "At its size, the gap in r²SCAN is typically 20 to 40% too narrow, by our tests, and can be under half the real one."]}, "run_times": {"this_property": ["r²SCAN+SOC single point with band energies (12 atoms, 63 k-points, with a search for the band edges over many further k-points): 32 s on 16 vCPUs (Intel Xeon)."]}}